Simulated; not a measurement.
{"formula": "CaSc2Pd3", "space_group": "P4/mmm", "property": "relaxed structure and formation energy", "method": {"name": "r²SCAN", "program": "dft", "known_error": "On alloys and other crystals with few anions or none in our tests, it missed measured formation enthalpies by 0.05 eV per atom and volumes by 1.5% on average. Its competing phases and elements may have used any of our builds. Put on one zero, their energies agreed within 0.13 meV per atom in nine of ten, but about one magnetic run in fifty ended in another state."}, "notes": ["A learned potential took the relaxation's first steps, and DFT finished it. No distortion of lower symmetry was looked for, except any that an order of spins or orbitals brings, so the crystal may be unstable against one.", "The hull is built from a list of measured and predicted phases of these elements, in the same method. Most of those were relaxed by a learned potential and then loosely by DFT, which in a few left the potential's cell as it was.", "In our tests the cohesive energies of 22 transition metals missed by 0.4 eV per atom on average, and a compound carries its elements' errors in proportion.", "The states at the Fermi level are averaged over about 0.1 eV.", "A label such as Pd1 counts that element's sites, in the structure's order.", "The formation energy is relative to fcc Ca, hcp Sc (ferromagnetic in r²SCAN, unlike the real metal; the moments lower that metal by about 40 meV per Sc atom) and fcc Pd (ferromagnetic in r²SCAN, unlike the real metal; the moments lower that metal by about 10 meV per Pd atom).", "Our list of phases has no other structure of this formula, so none was compared."], "structure": {"cell": {"a": 3.337, "c": 10.323}, "sites": [["Ca", "1a", 0, 0, 0], ["Sc", "2g", 0, 0, 0.3407], ["Pd", "1d", 0.5, 0.5, 0.5], ["Pd", "2h", 0.5, 0.5, 0.2009]], "relaxed_in": "r²SCAN", "before_relaxation": {"source": "a calculated one from the Alexandria database", "space_group": "P4/mmm", "cell": {"a": 3.333, "c": 10.473}, "sites": [["Ca", "1a", 0, 0, 0], ["Sc", "2g", 0, 0, 0.3388], ["Pd", "1d", 0.5, 0.5, 0.5], ["Pd", "2h", 0.5, 0.5, 0.1986]]}}, "values": {"formation_energy_eV_per_atom": -0.848, "energy_above_hull_meV_per_atom": 0, "cohesive_energy_eV_per_atom": 4.59, "band_gap_eV": 0.0, "states_at_fermi_level_per_eV_per_atom": 0.57, "unenhanced_sommerfeld_coefficient_mJ_per_K2_per_mol_of_atoms": 1.34, "density_g_per_cm3": 6.49, "volume_Å3_per_atom": 19.16, "magnetic_order": "none", "dimensions_of_bonding": 3, "is_polar": false, "nearest_neighbours_Å": {"Sc–Pd": 2.77, "Ca–Pd": 3.14}, "neighbours": {"Ca": "8 Pd at 3.14 Å, 4 Ca at 3.34 Å and 2 Sc at 3.52 Å", "Sc": "8 Pd (4 at 2.77 and 4 at 2.88 Å), 5 Sc (1 at 3.29 and 4 at 3.34 Å) and 1 Ca at 3.52 Å", "Pd1": "8 Sc at 2.88 Å and 6 Pd (2 at 3.09 and 4 at 3.34 Å)", "Pd2": "4 Sc at 2.77 Å, 5 Pd (1 at 3.09 and 4 at 3.34 Å) and 4 Ca at 3.14 Å"}, "lowest_mixture_of_other_formulas": [{"formula": "CaSc3Pd4", "space_group": "P4/mmm", "share_of_atoms": 0.667, "formation_energy_eV_per_atom": -0.865, "structure_is_by_analogy": true}, {"formula": "CaScPd2", "space_group": "P4/mmm", "share_of_atoms": 0.333, "formation_energy_eV_per_atom": -0.81, "structure_is_from": "Alexandria"}], "energy_above_that_mixture_meV_per_atom": -1}, "notes_on_the_results": {"notes": ["The relaxed crystal is itself among the listed phases, one from OQMD.", "No lower state came from starting with parallel or opposed spins."]}, "run_times": {"relaxation_and_ground_state": ["The learned potential PET-MAD, first guess at the structure, which DFT may not use (6 atoms): 9 s on 4 vCPUs (AMD EPYC).", "r²SCAN single point, 11 runs: from 8 s (6 atoms, 100 k-points, spin-polarised) to 29 s (12 atoms, 144 k-points, spin-polarised, light settings) on 4 vCPUs (AMD EPYC), summing to 2.5 min.", "r²SCAN relaxation (6 atoms, 324 k-points, 5 steps): 14 s on 4 vCPUs (AMD EPYC).", "r²SCAN relaxation (6 atoms, 726 k-points, 5 steps): 9 s on 16 vCPUs (AMD EPYC).", "r²SCAN single point with band energies (6 atoms, 392 k-points, bands at 196 k-points): 19 s on 4 vCPUs (AMD EPYC).", "Together these used 15 vCPU-minutes."]}}